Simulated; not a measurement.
{"formula": "Cu2ZnSiS4", "space_group": "Pmn2_1", "property": "point defect", "of": {"defect": "Zn vacancy"}, "method": {"name": "HSE06 supercell at one k-point, with the atoms held where r²SCAN left them after a search in PBEsol, and corrected for its size", "program": "VASP 6.6.1, with our DFT code for the band gap and the permittivities, and pydefect 0.10.1 for the correction", "known_error": "This sort of defect wasn't checked systematically, but donors' levels deeper than 0.1 eV were 0.3 eV from measured ones on average, and anion vacancies' 0.5 eV."}, "notes": ["Charges from +2 to −2 were calculated, in a supercell of 64 atoms whose images lie 11.5 Å apart. There, at one mean-value k-point, away from Γ, VASP relaxed 18 defect structures with PBEsol, and then, with r²SCAN, the best at each charge that the defect held. A relaxation stops, often at its first step in the second functional, once it is predicted to gain under 4 meV more in the first or 8 meV in the second, and that gain is counted. One that runs out of steps may have up to 50 meV left. The size correction (after Kumagai and Oba) uses a static permittivity of 8.2 to 9.2 by axis.", "At a charge of 0 or above, the vacancy's holes can bond the anions around it in many ways. So further starting structures brought those anions together, or moved one towards the empty site. The most promising new structures, if any, were also relaxed in r²SCAN, and count where it finds them clearly lower. A still lower one isn't ruled out.", "The remaining notes are on the crystal's structure and ground state.", "r²SCAN puts Cu's and Ag's filled d levels too high, so such a compound's gap is typically 0.6 to 1.1 eV too narrow, and can close."], "caution": "Some of these results are doubtful; see the notes after them.", "values": {"host_band_gap_eV": 2.67, "stable_charges": [0, -1, -2], "further_charges_may_be_stable": true, "transition_levels": [{"charges": "0/-1", "above_valence_band_eV": null, "below_conduction_band_eV": null}, {"charges": "-1/-2", "above_valence_band_eV": null, "below_conduction_band_eV": null}]}, "structure": {"cell": {"a": 7.311, "b": 6.41, "c": 6.116}, "sites": [["Cu", "4b", 0.248, 0.1717, 0], ["Zn", "2a", 0, 0.3483, 0.4908], ["Si", "2a", 0, 0.6702, 0.9897], ["S", "2a", 0, 0.3553, 0.8738], ["S", "2a", 0, 0.6804, 0.3405], ["S", "4b", 0.2371, 0.8341, 0.8712]], "relaxed_in": "r²SCAN", "starting_structure": "a measured one from the Crystallography Open Database"}, "ground_state": {"method": "r²SCAN", "program": "our DFT code", "energy_above_hull_meV_per_atom": 0, "magnetic_order": "none"}, "notes_on_the_results": {"notes": ["VASP then ran HSE06 on three of the defect's structures and on the perfect cell, with the atoms held. Those are the states that were stable in r²SCAN or might become so, and the hybrid hasn't tested any other charge. The valence-band top is the perfect cell's highest level, moved by r²SCAN's step from its k-point to the true top, and the gap of 2.7 eV is HSE06's by our DFT code.", "A carrier is widely spread in the hybrid. In so small a cell its exchange with itself and the size correction then make its level too deep, so that isn't settled. In our tests such acceptors came out 0.15 to 0.35 eV deeper than measured.", "As the Fermi level rises through the gap, the defect's charge goes from 0 to −1, then −2. (0/−1) isn't settled, and came out 0.21 eV above the valence-band top and 2.45 eV below the conduction-band bottom. (−1/−2) isn't settled, and came out 0.60 eV above the valence-band top and 2.07 eV below the conduction-band bottom. No positive state was found to be stable in the gap.", "Counting from the valence-band top, the study from r²SCAN's energies, in the same gap, has (0/−1) not settled; (−1/−2) at 0.44 eV.", "At a charge of −2, its 4 nearest S (at first 2.32 to 2.37 Å away) move about 0.05 Å inwards. At a charge of −1, with one unpaired electron, its 4 nearest S (at first 2.32 to 2.37 Å away) move about 0.05 Å inwards. At a charge of 0, its 4 nearest S (at first 2.32 to 2.37 Å away) move about 0.05 Å inwards.", "At a charge of 0 and −1 a carrier has a wide orbital, which in so small a cell gains up to 0.11 eV too much by exchange with itself, so it may be bound that much less.", "The study in r²SCAN has these doubts, which the hybrid hasn't tested. With the Fermi level at the conduction-band bottom, Cu on Zn's site and a distant vacancy of Cu together cost 0.7 eV less, so there this vacancy may turn into such a pair.", "HSE06 often makes so wide a gap too narrow, by a few tenths of an eV or, in the widest, by over 2 eV, so levels may lie further from one edge or both than is given, and one just inside the true gap may be missed.", "Another form of this crystal is 2 meV per atom lower, so this one may be unstable to a distortion that this supercell can't hold."]}, "run_times": {"this_property": ["Our DFT code, r²SCAN single point (16 atoms, 36 k-points): 14 s on 4 vCPUs (AMD EPYC).", "Our DFT code, HSE06 single point with band energies (16 atoms, 36 k-points, bands at 1 k-point): 91 s on 16 vCPUs (AMD EPYC).", "Our DFT code, r²SCAN single point with band energies (16 atoms, 64 k-points, bands at 4 k-points): 20 s on 4 vCPUs (AMD EPYC).", "Our DFT code, r²SCAN DFPT Γ-point phonons, permittivity and Born charges with their ground state (16 atoms, 54 k-points, further k-points of its own for the field's response): 68 s on 16 vCPUs (AMD EPYC).", "pydefect, finite-size charge corrections, 16 runs: 1 to 3 s each on 4 vCPUs, summing to 33 s.", "Its runs, timed or not, include those on the perfect crystal, and the semilocal search for the defect's structures."]}}